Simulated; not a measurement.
{"formula": "Sr4MnSn3O12", "space_group": "Im-3m", "property": "magnetocrystalline anisotropy and orbital moments", "method": {"name": "r²SCAN with spin–orbit coupling, in the projected form, by second variation", "program": "dft", "known_error": "On insulators with first-row d³ or high-spin d⁵ ions in our tests, it missed the measured anisotropy by up to 0.35 meV per magnetic atom. On eight of those in the DFT code, second variation missed by up to 0.13 meV, which was half of that crystal's measured value, and gave the wrong sign for one with a tiny anisotropy. r²SCAN has no unique form for spins that can tilt. On 60 random magnets with small cells, in the DFT code but with older PAW data and coarser k-meshes, the spin–orbit part in its multicollinear form, which we trust less, differed from the projected form's by a median of 21%, and had the other sign for 6. In the projected form, second variation came within 10% of self-consistent runs for 56 of the 58 of those that had both."}, "notes": ["These values belong to the calculated collinear order, which may well not be the real one, and another order would have others.", "In the calculated order, spins are opposed in half of the Mn–Mn pairs at 6.92 Å and in 2/3 at 7.99 Å. The real crystal's pattern can be another.", "Spin–orbit coupling is added to the collinear state by second variation. In r²SCAN the spin moments within atomic spheres are Mn ±2.53 μB. This calculation leaves out the U, so its moments and gap differ from the ground state's. Without spin–orbit coupling, and on a rough k-mesh, the gap is about 2.4 eV.", "The anisotropy is for 0 K, and includes the dipolar energy. We haven't tested the orbital moments against measurements.", "The remaining notes are on the crystal's structure and ground state.", "In our tests on oxides, the gap in r²SCAN with a U missed measured ones by 0.5 eV on average, and was about as often too wide as too narrow.", "r²SCAN+U can choose the wrong magnetic order, or give one to a crystal that really has none."], "caution": "The crystal's structure or ground state is in some doubt; see the notes after the results.", "values": {"anisotropy_constant_MJ_per_m3": 0.0005, "anisotropy_energy_meV_per_magnetic_atom": 0.0008, "easy_axis": "[011]", "hard_axis": "[0 1 −1]", "direction_is_clear_of_the_known_error": false, "orbital_moments_μB": {"spins along [011]": {"Mn": -0.018}, "spins along a": {"Mn": -0.018}}}, "structure": {"cell": {"a": 7.995}, "sites": [["Sr", "8c", 0.25, 0.25, 0.25], ["Mn", "2a", 0, 0, 0], ["Sn", "6b", 0, 0.5, 0.5], ["O", "12d", 0.25, 0, 0.5], ["O", "12e", 0.2412, 0, 0]], "relaxed_in": "r²SCAN+U (U = 1.7 eV on Mn)", "starting_structure": "a calculated one from the Alexandria database"}, "ground_state": {"method": "r²SCAN+U", "program": "dft", "energy_above_hull_meV_per_atom": 48, "magnetic_order": "antiferromagnetic", "kind_of_order_is_decided_in_this_method": false}, "notes_on_the_results": {"notes": ["The easiest direction comes out as [011]. Spins along a cost 0.0008 meV per magnetic atom more, and along [0 1 −1], the hardest, 0.0085. The barrier between the first two is K = 0.0005 MJ/m³. K is less than semilocal functionals usually miss by in an insulator, so which direction is easier isn't settled. The order has less symmetry than the crystal, and this is for the domain whose spins are reversed by the shortest step along [1 1 −1] and kept by that along [111].", "In meV per magnetic atom, the energy along a less that along [011] is made of −0.0004 from spin–orbit coupling in second variation and +0.0012 from the dipolar fields between the atoms (without a sample's shape). Half the change in each element's spin–orbit energy is Sr +0.0000, Mn +0.0000, Sn −0.0003, O −0.0001. That splits what two elements cause together equally between them, and would add up to the first part if second order were exact.", "Orbital moments are means over a site's atoms, projected on orthogonalised (Löwdin) atomic orbitals, in second variation, and positive where parallel to the atom's spin.", "The dipolar part is summed over the spin density of the run without spin–orbit coupling. It leaves out each atom's field on itself, taking an atom to be all the points that lie nearest to it.", "In its projected form, r²SCAN sees the spin density only along the direction that is being tested, so a tilt of the spins away from that direction has no exchange field.", "The finest k-mesh has 144 points, with a smearing of 0.05 eV. The directions are compared by their free energies at that smearing. The PAW data and the cutoff, of 594 eV, are the defaults of the DFT code.", "The remaining notes are on the crystal's structure and ground state.", "The magnetic order is undecided, since the lowest states are too close to rank with confidence.", "The gap depends on the order: in r²SCAN+U and on the same k-points, another state, with a net moment of 3.0 μB per formula unit, has a gap that is 0.13 eV narrower."]}, "run_times": {"this_property": ["r²SCAN single point (40 atoms, 18 k-points, spin-polarised): 13 s on 8 vCPUs (Intel Xeon).", "NumPy and SciPy, dipolar sum over the spin density: 18 s on 8 vCPUs (Intel Xeon).", "r²SCAN single point with force-theorem magnetic anisotropy, continued from the converged state, 2 runs (40 atoms, 18 k-points, spin-polarised): 67 s and 3.2 min (144-point k-mesh for the non-self-consistent bands) on 8 vCPUs (Intel Xeon).", "Together these used 39 vCPU-minutes."]}}